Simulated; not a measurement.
{"material": "amorphous Ta₀.₈Si₀.₂O₂.₄ on 4H-SiC", "family": "amorphous insulators on GaN and silicon carbide", "design": {"channel": "4H-SiC", "host": "Ta", "guest": "Si", "share": 0.2, "nitrogen": 0}, "what": "one periodic stack of amorphous Ta₀.₈Si₀.₂O₂.₄ and 4H-SiC(0001), with two interfaces", "formula": "Ta24C120H24O84Si126", "method": "Quenched from the melt with the learned potential PET-MAD, and partly relaxed in r²SCAN with the channel's inner planes held. The barriers use this stack's line-up, HSE06 edges for the channel, and dielectric-dependent PBE0 edges for the vibrating glass. The channel is two mirrored halves, whose backs are capped with hydrogen and face each other across a gap.", "check_against_measurements": {"summary": "Barriers for holes were compared with 18 photoemission values from three groups, mostly of simple oxides on GaN. A change of insulator within one group's values was 0.63 eV off, against 1.03 eV for predicting no change, but among the metal oxides alone it was hardly better than predicting no change. Barriers for electrons failed the same check (1.6 eV off, no better than no change), and oxynitrides, the interface's own dipole and the other properties are unchecked.", "properties": {"barrier for holes": {"bar": "missed, with an error in a change of 0.63 eV, where 0.5 was allowed and predicting no change gives 1.03", "least_change_taken_as_resolved": "0.65 eV"}}, "failed": {"barrier for electrons": "an error in a change of 1.63 eV, against a bar of 0.50 and 1.60 for predicting no change"}}, "known_limit": "Against 12 measured cases on GaN and SiC, ten of this method's conduction edges were within about 0.8 eV, as often high as low. MgO's was about 3 eV too low, and that of an oxide of Al and Ti 1.5 eV too high. So a change in the barrier for electrons between insulators was no better than predicting none.", "caveats": ["By our own rule, a cell is partly crystallised if its cations' strongest Bragg peak is over half a perfect crystal's. Glassy ones have 0.15 to 0.4 of it, and some lie between.", "The hybrid's gaps of these glasses can miss those of real films by about 2 eV either way. Silica's is 9.9 eV against a measured 8.9 (Afanas'ev and Stesmans, 2000), and MgO's barriers on GaN are 2.3 eV for holes and 0.1 for electrons, against a measured 1.2 and 2.8 (Supardan and colleagues, 2019)."], "quench_ps": 13.8, "partly_crystallised": false, "strongest_bragg_peak_of_the_cations": 0.273, "barriers_ev": {"electrons": 0.657, "holes": 2.261}, "r2scan_gap_at_one_k_point_ev": 2.548, "largest_force_left_ev_angstrom": 0.11, "structure_from_learned_potential": {"lattice_angstrom": [[9.228, 5.328, 0.0], [-9.228, 5.328, 0.0], [0.0, 0.0, 46.342]], "sites_fractional": [["Si", 0.9944, 0.4986, 0.5906], ["Si", 0.164, 0.8286, 0.5922], ["Si", 0.0023, 0.0029, 0.5932], ["Si", 0.1654, 0.3304, 0.5913], ["Si", 0.3288, 0.6649, 0.5888], ["Si", 0.3304, 0.1648, 0.5892], ["Si", 0.4955, 0.4983, 0.5894], ["Si", 0.6626, 0.8312, 0.5922], ["Si", 0.4915, 0.9966, 0.5925], ["Si", 0.6554, 0.3293, 0.5922], ["Si", 0.8274, 0.6592, 0.5927], ["Si", 0.828, 0.1644, 0.5909], ["C", 0.1612, 0.6639, 0.5768], ["C", 0.3282, 0.9958, 0.5775], ["C", 0.1642, 0.1651, 0.5769], ["C", 0.3292, 0.498, 0.5771], ["C", 0.4984, 0.8343, 0.5779], ["C", 0.4954, 0.332, 0.5763], ["C", 0.6655, 0.6665, 0.5781], ["C", 0.8318, 0.9983, 0.579], ["C", 0.6598, 0.1638, 0.5789], ["C", 0.8255, 0.4944, 0.5779], ["C", 0.996, 0.8302, 0.5803], ["C", 0.9971, 0.3313, 0.5785], ["Si", 0.1654, 0.6665, 0.5366], ["Si", 0.3324, 0.9987, 0.537], ["Si", 0.166, 0.1662, 0.5368], ["Si", 0.3324, 0.4992, 0.5366], ["Si", 0.5003, 0.8343, 0.5371], ["Si", 0.4996, 0.3332, 0.5364], ["Si", 0.6671, 0.6671, 0.5372], ["Si", 0.8332, 0.9995, 0.5376], ["Si", 0.665, 0.1661, 0.5375], ["Si", 0.8315, 0.4989, 0.5372], ["Si", 0.9992, 0.8328, 0.5381], ["Si", 0.9995, 0.3329, 0.5373], ["C", 0.1667, 0.5, 0.5236], ["C", 0.3333, 0.8333, 0.5236], ["C", 0.1667, 1.0, 0.5236], ["C", 0.3333, 0.3333, 0.5236], ["C", 0.5, 0.6667, 0.5236], ["C", 0.5, 0.1667, 0.5236], ["C", 0.6667, 0.5, 0.5236], ["C", 0.8333, 0.8333, 0.5236], ["C", 0.6667, 1.0, 0.5236], ["C", 0.8333, 0.3333, 0.5236], ["C", 0.0, 0.6667, 0.5236], ["C", 0.0, 0.1667, 0.5236], ["Si", 0.1667, 0.5, 0.4827], ["Si", 0.3333, 0.8333, 0.4827], ["Si", 0.1667, 1.0, 0.4827], ["Si", 0.3333, 0.3333, 0.4827], ["Si", 0.5, 0.6667, 0.4827], ["Si", 0.5, 0.1667, 0.4827], ["Si", 0.6667, 0.5, 0.4827], ["Si", 0.8333, 0.8333, 0.4827], ["Si", 0.6667, 1.0, 0.4827], ["Si", 0.8333, 0.3333, 0.4827], ["Si", 0.0, 0.6667, 0.4827], ["Si", 0.0, 0.1667, 0.4827], ["C", 0.1667, 0.6667, 0.4691], ["C", 0.3333, 0.0, 0.4691], ["C", 0.1667, 0.1667, 0.4691], ["C", 0.3333, 0.5, 0.4691], ["C", 0.5, 0.8333, 0.4691], ["C", 0.5, 0.3333, 0.4691], ["C", 0.6667, 0.6667, 0.4691], ["C", 0.8333, 0.0, 0.4691], ["C", 0.6667, 0.1667, 0.4691], ["C", 0.8333, 0.5, 0.4691], ["C", 0.0, 0.8333, 0.4691], ["C", 0.0, 0.3333, 0.4691], ["Si", 0.1667, 0.6667, 0.4283], ["Si", 0.3333, 0.0, 0.4283], ["Si", 0.1667, 0.1667, 0.4283], ["Si", 0.3333, 0.5, 0.4283], ["Si", 0.5, 0.8333, 0.4283], ["Si", 0.5, 0.3333, 0.4283], ["Si", 0.6667, 0.6667, 0.4283], ["Si", 0.8333, 0.0, 0.4283], ["Si", 0.6667, 0.1667, 0.4283], ["Si", 0.8333, 0.5, 0.4283], ["Si", 0.0, 0.8333, 0.4283], ["Si", 0.0, 0.3333, 0.4283], ["C", 1.0, 0.5, 0.4149], ["C", 0.1667, 0.8333, 0.4149], ["C", 0.0, 0.0, 0.4149], ["C", 0.1667, 0.3333, 0.4149], ["C", 0.3333, 0.6667, 0.4149], ["C", 0.3333, 0.1667, 0.4149], ["C", 0.5, 0.5, 0.4149], ["C", 0.6667, 0.8333, 0.4149], ["C", 0.5, 1.0, 0.4149], ["C", 0.6667, 0.3333, 0.4149], ["C", 0.8333, 0.6667, 0.4149], ["C", 0.8333, 0.1667, 0.4149], ["Si", 1.0, 0.5, 0.374], ["Si", 0.1667, 0.8333, 0.374], ["Si", 0.0, 0.0, 0.374], ["Si", 0.1667, 0.3333, 0.374], ["Si", 0.3333, 0.6667, 0.374], ["Si", 0.3333, 0.1667, 0.374], ["Si", 0.5, 0.5, 0.374], ["Si", 0.6667, 0.8333, 0.374], ["Si", 0.5, 1.0, 0.374], ["Si", 0.6667, 0.3333, 0.374], ["Si", 0.8333, 0.6667, 0.374], ["Si", 0.8333, 0.1667, 0.374], ["C", 0.1667, 0.6667, 0.3604], ["C", 0.3333, 0.0, 0.3604], ["C", 0.1667, 0.1667, 0.3604], ["C", 0.3333, 0.5, 0.3604], ["C", 0.5, 0.8333, 0.3604], ["C", 0.5, 0.3333, 0.3604], ["C", 0.6667, 0.6667, 0.3604], ["C", 0.8333, 0.0, 0.3604], ["C", 0.6667, 0.1667, 0.3604], ["C", 0.8333, 0.5, 0.3604], ["C", 0.0, 0.8333, 0.3604], ["C", 0.0, 0.3333, 0.3604], ["H", 0.1667, 0.6667, 0.3373], ["H", 0.3333, 0.0, 0.3373], ["H", 0.1667, 0.1667, 0.3373], ["H", 0.3333, 0.5, 0.3373], ["H", 0.5, 0.8333, 0.3373], ["H", 0.5, 0.3333, 0.3373], ["H", 0.6667, 0.6667, 0.3373], ["H", 0.8333, 0.0, 0.3373], ["H", 0.6667, 0.1667, 0.3373], ["H", 0.8333, 0.5, 0.3373], ["H", 0.0, 0.8333, 0.3373], ["H", 0.0, 0.3333, 0.3373], ["Si", 0.9987, 0.5016, 0.0016], ["Si", 0.1628, 0.8334, 0.0002], ["Si", 0.9997, 0.0068, 0.9995], ["Si", 0.1669, 0.3416, 0.9998], ["Si", 0.336, 0.6715, 0.001], ["Si", 0.3311, 0.1686, 0.0029], ["Si", 0.4946, 0.4979, 0.0002], ["Si", 0.6641, 0.8405, 0.9987], ["Si", 0.4961, 0.0008, 0.0005], ["Si", 0.657, 0.3354, 0.9977], ["Si", 0.8343, 0.6703, 0.9998], ["Si", 0.8376, 0.1762, 0.9981], ["C", 0.1668, 0.6693, 0.0138], ["C", 0.3295, 0.9995, 0.014], ["C", 0.1645, 0.1721, 0.0136], ["C", 0.333, 0.5038, 0.0142], ["C", 0.4998, 0.8372, 0.0145], ["C", 0.4977, 0.3358, 0.0149], ["C", 0.6648, 0.6697, 0.0114], ["C", 0.8323, 0.0053, 0.0123], ["C", 0.6661, 0.171, 0.0114], ["C", 0.8288, 0.5003, 0.0128], ["C", 0.9989, 0.8383, 0.0135], ["C", 0.0002, 0.3365, 0.0144], ["Si", 0.1669, 0.6672, 0.0545], ["Si", 0.3325, 0.9993, 0.0546], ["Si", 0.1658, 0.1677, 0.0544], ["Si", 0.3332, 0.5004, 0.0546], ["Si", 0.5003, 0.834, 0.0546], ["Si", 0.5003, 0.3342, 0.0548], ["Si", 0.6663, 0.6674, 0.0535], ["Si", 0.833, 0.0011, 0.0536], ["Si", 0.6671, 0.1679, 0.0534], ["Si", 0.8318, 0.4994, 0.0539], ["Si", 0.9998, 0.8344, 0.0542], ["Si", 1.0, 0.3334, 0.0546], ["C", 0.1667, 0.5, 0.0678], ["C", 0.3333, 0.8333, 0.0678], ["C", 0.1667, 1.0, 0.0678], ["C", 0.3333, 0.3333, 0.0678], ["C", 0.5, 0.6667, 0.0678], ["C", 0.5, 0.1667, 0.0678], ["C", 0.6667, 0.5, 0.0678], ["C", 0.8333, 0.8333, 0.0678], ["C", 0.6667, 1.0, 0.0678], ["C", 0.8333, 0.3333, 0.0678], ["C", 0.0, 0.6667, 0.0678], ["C", 0.0, 0.1667, 0.0678], ["Si", 0.1667, 0.5, 0.1087], ["Si", 0.3333, 0.8333, 0.1087], ["Si", 0.1667, 1.0, 0.1087], ["Si", 0.3333, 0.3333, 0.1087], ["Si", 0.5, 0.6667, 0.1087], ["Si", 0.5, 0.1667, 0.1087], ["Si", 0.6667, 0.5, 0.1087], ["Si", 0.8333, 0.8333, 0.1087], ["Si", 0.6667, 1.0, 0.1087], ["Si", 0.8333, 0.3333, 0.1087], ["Si", 0.0, 0.6667, 0.1087], ["Si", 0.0, 0.1667, 0.1087], ["C", 0.1667, 0.6667, 0.1223], ["C", 0.3333, 0.0, 0.1223], ["C", 0.1667, 0.1667, 0.1223], ["C", 0.3333, 0.5, 0.1223], ["C", 0.5, 0.8333, 0.1223], ["C", 0.5, 0.3333, 0.1223], ["C", 0.6667, 0.6667, 0.1223], ["C", 0.8333, 0.0, 0.1223], ["C", 0.6667, 0.1667, 0.1223], ["C", 0.8333, 0.5, 0.1223], ["C", 0.0, 0.8333, 0.1223], ["C", 0.0, 0.3333, 0.1223], ["Si", 0.1667, 0.6667, 0.163], ["Si", 0.3333, 0.0, 0.163], ["Si", 0.1667, 0.1667, 0.163], ["Si", 0.3333, 0.5, 0.163], ["Si", 0.5, 0.8333, 0.163], ["Si", 0.5, 0.3333, 0.163], ["Si", 0.6667, 0.6667, 0.163], ["Si", 0.8333, 0.0, 0.163], ["Si", 0.6667, 0.1667, 0.163], ["Si", 0.8333, 0.5, 0.163], ["Si", 0.0, 0.8333, 0.163], ["Si", 0.0, 0.3333, 0.163], ["C", 1.0, 0.5, 0.1765], ["C", 0.1667, 0.8333, 0.1765], ["C", 0.0, 0.0, 0.1765], ["C", 0.1667, 0.3333, 0.1765], ["C", 0.3333, 0.6667, 0.1765], ["C", 0.3333, 0.1667, 0.1765], ["C", 0.5, 0.5, 0.1765], ["C", 0.6667, 0.8333, 0.1765], ["C", 0.5, 1.0, 0.1765], ["C", 0.6667, 0.3333, 0.1765], ["C", 0.8333, 0.6667, 0.1765], ["C", 0.8333, 0.1667, 0.1765], ["Si", 1.0, 0.5, 0.2173], ["Si", 0.1667, 0.8333, 0.2173], ["Si", 0.0, 0.0, 0.2173], ["Si", 0.1667, 0.3333, 0.2173], ["Si", 0.3333, 0.6667, 0.2173], ["Si", 0.3333, 0.1667, 0.2173], ["Si", 0.5, 0.5, 0.2173], ["Si", 0.6667, 0.8333, 0.2173], ["Si", 0.5, 1.0, 0.2173], ["Si", 0.6667, 0.3333, 0.2173], ["Si", 0.8333, 0.6667, 0.2173], ["Si", 0.8333, 0.1667, 0.2173], ["C", 0.1667, 0.6667, 0.2309], ["C", 0.3333, 0.0, 0.2309], ["C", 0.1667, 0.1667, 0.2309], ["C", 0.3333, 0.5, 0.2309], ["C", 0.5, 0.8333, 0.2309], ["C", 0.5, 0.3333, 0.2309], ["C", 0.6667, 0.6667, 0.2309], ["C", 0.8333, 0.0, 0.2309], ["C", 0.6667, 0.1667, 0.2309], ["C", 0.8333, 0.5, 0.2309], ["C", 0.0, 0.8333, 0.2309], ["C", 0.0, 0.3333, 0.2309], ["H", 0.1667, 0.6667, 0.254], ["H", 0.3333, 0.0, 0.254], ["H", 0.1667, 0.1667, 0.254], ["H", 0.3333, 0.5, 0.254], ["H", 0.5, 0.8333, 0.254], ["H", 0.5, 0.3333, 0.254], ["H", 0.6667, 0.6667, 0.254], ["H", 0.8333, 0.0, 0.254], ["H", 0.6667, 0.1667, 0.254], ["H", 0.8333, 0.5, 0.254], ["H", 0.0, 0.8333, 0.254], ["H", 0.0, 0.3333, 0.254], ["Ta", 0.9725, 0.7117, 0.7204], ["O", 0.8135, 0.6303, 0.6283], ["O", 0.9796, 0.6169, 0.92], ["O", 0.1771, 0.8163, 0.6275], ["O", 0.9684, 0.0818, 0.8326], ["Ta", 0.4482, 0.1597, 0.6572], ["Ta", 0.679, 0.1911, 0.8926], ["O", 0.1443, 0.8155, 0.9648], ["O", 0.8426, 0.4974, 0.8116], ["O", 0.46, 0.7664, 0.6706], ["O", 0.6969, 0.9184, 0.8163], ["O", 0.7884, 0.1199, 0.8647], ["Ta", 0.0004, 0.1912, 0.8691], ["O", 0.9291, 0.0066, 0.8921], ["O", 0.9415, 0.3627, 0.6741], ["O", 0.7912, 0.3794, 0.7612], ["Ta", 0.1159, 0.4489, 0.702], ["O", 0.1805, 0.5121, 0.9198], ["O", 0.2552, 0.1203, 0.6745], ["O", 0.7114, 0.9617, 0.6778], ["O", 0.4934, 0.3407, 0.6728], ["O", 0.2819, 0.5879, 0.7213], ["O", 0.6246, 0.3222, 0.6272], ["O", 0.8561, 0.6778, 0.9648], ["O", 0.7165, 0.6179, 0.895], ["Ta", 0.1373, 0.1837, 0.657], ["O", 0.2619, 0.9686, 0.8582], ["O", 0.3666, 0.9663, 0.6817], ["O", 0.8925, 0.5301, 0.864], ["O", 0.6468, 0.6756, 0.6725], ["O", 0.6812, 0.5609, 0.7751], ["Ta", 0.3491, 0.5275, 0.9359], ["Ta", 0.8968, 0.6787, 0.8874], ["Ta", 0.3171, 0.7937, 0.6525], ["O", 0.0134, 0.3427, 0.7348], ["Ta", 0.34, 0.9685, 0.7244], ["O", 0.469, 0.4742, 0.9649], ["Ta", 0.0546, 0.0563, 0.924], ["O", 0.492, 0.8922, 0.8549], ["O", 0.4813, 0.984, 0.9656], ["Si", 0.9999, 0.7322, 0.9448], ["O", 0.4689, 0.9917, 0.6285], ["Si", 0.726, 0.4429, 0.7861], ["O", 0.3544, 0.8571, 0.9118], ["O", 0.9806, 0.833, 0.8589], ["Si", 0.1829, 0.7422, 0.7789], ["O", 0.4375, 0.8629, 0.7314], ["O", 0.6438, 0.0255, 0.9138], ["Si", 0.6227, 0.8077, 0.6621], ["Si", 0.3946, 0.7013, 0.7442], ["Ta", 0.1152, 0.0054, 0.8395], ["O", 0.2998, 0.6865, 0.7728], ["Ta", 0.9984, 0.3706, 0.9371], ["O", 0.2496, 0.1317, 0.9191], ["Ta", 0.9548, 0.5693, 0.6623], ["O", 0.5647, 0.3062, 0.7936], ["O", 0.0269, 0.0295, 0.6279], ["O", 0.8684, 0.2089, 0.9632], ["O", 0.4852, 0.0217, 0.806], ["O", 0.0038, 0.0207, 0.964], ["Ta", 0.4109, 0.1194, 0.7867], ["O", 0.6066, 0.1888, 0.8557], ["Ta", 0.6331, 0.5118, 0.6537], ["O", 0.5393, 0.2246, 0.9108], ["Ta", 0.0156, 0.53, 0.8346], ["O", 0.6314, 0.1732, 0.673], ["Ta", 0.799, 0.1602, 0.6659], ["O", 0.9854, 0.5075, 0.6254], ["O", 0.3319, 0.1681, 0.9682], ["O", 0.9679, 0.1331, 0.6763], ["O", 0.337, 0.1639, 0.6243], ["O", 0.7775, 0.8414, 0.766], ["O", 0.1678, 0.63, 0.6721], ["O", 0.982, 0.5502, 0.7081], ["O", 0.6211, 0.3344, 0.9632], ["O", 0.0064, 0.912, 0.8033], ["O", 0.782, 0.6782, 0.7264], ["O", 0.0445, 0.6815, 0.757], ["O", 0.1766, 0.6562, 0.8619], ["O", 0.5028, 0.5021, 0.6244], ["O", 0.0017, 0.4991, 0.9665], ["O", 0.9461, 0.1391, 0.7728], ["O", 0.9998, 0.8479, 0.9208], ["O", 0.3566, 0.678, 0.9656], ["O", 0.1726, 0.3221, 0.6262], ["Ta", 0.9189, 0.3082, 0.7728], ["O", 0.5252, 0.6648, 0.7472], ["O", 0.0313, 0.3707, 0.8528], ["Ta", 0.3179, 0.8408, 0.872], ["O", 0.1711, 0.3657, 0.9643], ["O", 0.9862, 0.747, 0.6786], ["O", 0.2693, 0.1151, 0.8093], ["O", 0.8555, 0.3337, 0.9084], ["O", 0.0475, 0.2394, 0.9138], ["Si", 0.6837, 0.6808, 0.7536], ["Ta", 0.6481, 0.0575, 0.8308], ["O", 0.4323, 0.1464, 0.7427], ["O", 0.8166, 0.1606, 0.6264], ["O", 0.4845, 0.6975, 0.918], ["Ta", 0.5135, 0.8718, 0.9373], ["O", 0.395, 0.4038, 0.9151], ["O", 0.2758, 0.9147, 0.7685], ["O", 0.0502, 0.4392, 0.7974], ["O", 0.7764, 0.1951, 0.8034], ["O", 0.1319, 0.7114, 0.8117], ["O", 0.1424, 0.9023, 0.7213], ["O", 0.7647, 0.4739, 0.6748], ["Ta", 0.4463, 0.2852, 0.9374], ["O", 0.6507, 0.858, 0.9639], ["Ta", 0.8735, 0.9749, 0.796], ["O", 0.33, 0.6765, 0.6234], ["O", 0.2045, 0.3626, 0.683], ["O", 0.6574, 0.8301, 0.6275], ["O", 0.1713, 0.1756, 0.8632]]}, "structure_after_r2scan": {"lattice_angstrom": [[9.228, 5.328, 0.0], [-9.228, 5.328, 0.0], [0.0, 0.0, 46.342]], "sites_fractional": [["Si", 0.997, 0.4984, 0.5906], ["Si", 0.1674, 0.8287, 0.5923], ["Si", 0.0047, 0.001, 0.5926], ["Si", 0.1673, 0.3293, 0.5912], ["Si", 0.3317, 0.6642, 0.5886], ["Si", 0.3331, 0.1657, 0.5894], ["Si", 0.4978, 0.4978, 0.5898], ["Si", 0.6655, 0.8306, 0.5917], ["Si", 0.4948, 0.9968, 0.5921], ["Si", 0.6589, 0.3294, 0.5918], ["Si", 0.8289, 0.6599, 0.5919], ["Si", 0.8309, 0.1637, 0.5907], ["C", 0.1638, 0.6635, 0.5769], ["C", 0.3307, 0.9967, 0.5776], ["C", 0.1665, 0.1646, 0.5768], ["C", 0.3313, 0.4972, 0.5773], ["C", 0.5008, 0.8339, 0.5778], ["C", 0.4979, 0.3321, 0.5764], ["C", 0.6661, 0.6658, 0.5777], ["C", 0.8341, 0.9978, 0.5788], ["C", 0.6631, 0.1637, 0.5788], ["C", 0.8287, 0.4948, 0.5778], ["C", 0.9987, 0.8295, 0.58], ["C", 0.9991, 0.3312, 0.5786], ["Si", 0.1657, 0.6663, 0.5367], ["Si", 0.3326, 0.9989, 0.537], ["Si", 0.1665, 0.1662, 0.5367], ["Si", 0.3328, 0.499, 0.5367], ["Si", 0.5007, 0.8342, 0.537], ["Si", 0.4998, 0.3333, 0.5365], ["Si", 0.6668, 0.6668, 0.5371], ["Si", 0.8337, 0.9994, 0.5375], ["Si", 0.6655, 0.166, 0.5374], ["Si", 0.832, 0.4988, 0.5371], ["Si", 0.9999, 0.8326, 0.5379], ["Si", 0.0, 0.333, 0.5373], ["C", 0.1667, 0.5, 0.5236], ["C", 0.3333, 0.8333, 0.5236], ["C", 0.1667, 1.0, 0.5236], ["C", 0.3333, 0.3333, 0.5236], ["C", 0.5, 0.6667, 0.5236], ["C", 0.5, 0.1667, 0.5236], ["C", 0.6667, 0.5, 0.5236], ["C", 0.8333, 0.8333, 0.5236], ["C", 0.6667, 1.0, 0.5236], ["C", 0.8333, 0.3333, 0.5236], ["C", 0.0, 0.6667, 0.5236], ["C", 0.0, 0.1667, 0.5236], ["Si", 0.1667, 0.5, 0.4827], ["Si", 0.3333, 0.8333, 0.4827], ["Si", 0.1667, 1.0, 0.4827], ["Si", 0.3333, 0.3333, 0.4827], ["Si", 0.5, 0.6667, 0.4827], ["Si", 0.5, 0.1667, 0.4827], ["Si", 0.6667, 0.5, 0.4827], ["Si", 0.8333, 0.8333, 0.4827], ["Si", 0.6667, 1.0, 0.4827], ["Si", 0.8333, 0.3333, 0.4827], ["Si", 0.0, 0.6667, 0.4827], ["Si", 0.0, 0.1667, 0.4827], ["C", 0.1667, 0.6667, 0.4691], ["C", 0.3333, 0.0, 0.4691], ["C", 0.1667, 0.1667, 0.4691], ["C", 0.3333, 0.5, 0.4691], ["C", 0.5, 0.8333, 0.4691], ["C", 0.5, 0.3333, 0.4691], ["C", 0.6667, 0.6667, 0.4691], ["C", 0.8333, 0.0, 0.4691], ["C", 0.6667, 0.1667, 0.4691], ["C", 0.8333, 0.5, 0.4691], ["C", 0.0, 0.8333, 0.4691], ["C", 0.0, 0.3333, 0.4691], ["Si", 0.1667, 0.6667, 0.4283], ["Si", 0.3333, 0.0, 0.4283], ["Si", 0.1667, 0.1667, 0.4283], ["Si", 0.3333, 0.5, 0.4283], ["Si", 0.5, 0.8333, 0.4283], ["Si", 0.5, 0.3333, 0.4283], ["Si", 0.6667, 0.6667, 0.4283], ["Si", 0.8333, 0.0, 0.4283], ["Si", 0.6667, 0.1667, 0.4283], ["Si", 0.8333, 0.5, 0.4283], ["Si", 0.0, 0.8333, 0.4283], ["Si", 0.0, 0.3333, 0.4283], ["C", 1.0, 0.5, 0.4149], ["C", 0.1667, 0.8333, 0.4149], ["C", 0.0, 0.0, 0.4149], ["C", 0.1667, 0.3333, 0.4149], ["C", 0.3333, 0.6667, 0.4149], ["C", 0.3333, 0.1667, 0.4149], ["C", 0.5, 0.5, 0.4149], ["C", 0.6667, 0.8333, 0.4149], ["C", 0.5, 1.0, 0.4149], ["C", 0.6667, 0.3333, 0.4149], ["C", 0.8333, 0.6667, 0.4149], ["C", 0.8333, 0.1667, 0.4149], ["Si", 1.0, 0.5, 0.374], ["Si", 0.1667, 0.8333, 0.374], ["Si", 0.0, 0.0, 0.374], ["Si", 0.1667, 0.3333, 0.374], ["Si", 0.3333, 0.6667, 0.374], ["Si", 0.3333, 0.1667, 0.374], ["Si", 0.5, 0.5, 0.374], ["Si", 0.6667, 0.8333, 0.374], ["Si", 0.5, 1.0, 0.374], ["Si", 0.6667, 0.3333, 0.374], ["Si", 0.8333, 0.6667, 0.374], ["Si", 0.8333, 0.1667, 0.374], ["C", 0.1667, 0.6667, 0.3604], ["C", 0.3333, 0.0, 0.3604], ["C", 0.1667, 0.1667, 0.3604], ["C", 0.3333, 0.5, 0.3604], ["C", 0.5, 0.8333, 0.3604], ["C", 0.5, 0.3333, 0.3604], ["C", 0.6667, 0.6667, 0.3604], ["C", 0.8333, 0.0, 0.3604], ["C", 0.6667, 0.1667, 0.3604], ["C", 0.8333, 0.5, 0.3604], ["C", 0.0, 0.8333, 0.3604], ["C", 0.0, 0.3333, 0.3604], ["H", 0.1667, 0.6667, 0.3373], ["H", 0.3333, 0.0, 0.3373], ["H", 0.1667, 0.1667, 0.3373], ["H", 0.3333, 0.5, 0.3373], ["H", 0.5, 0.8333, 0.3373], ["H", 0.5, 0.3333, 0.3373], ["H", 0.6667, 0.6667, 0.3373], ["H", 0.8333, 0.0, 0.3373], ["H", 0.6667, 0.1667, 0.3373], ["H", 0.8333, 0.5, 0.3373], ["H", 0.0, 0.8333, 0.3373], ["H", 0.0, 0.3333, 0.3373], ["Si", 0.0013, 0.5, 0.0017], ["Si", 0.1652, 0.8318, 0.0004], ["Si", 0.0026, 0.0047, 0.9997], ["Si", 0.1698, 0.34, 0.0004], ["Si", 0.3388, 0.6703, 0.001], ["Si", 0.3341, 0.1681, 0.0028], ["Si", 0.4976, 0.4972, 0.0007], ["Si", 0.6675, 0.8392, 0.9993], ["Si", 0.4987, 0.9996, 0.0005], ["Si", 0.6607, 0.3347, 0.9984], ["Si", 0.8371, 0.6688, 0.9997], ["Si", 0.8404, 0.174, 0.9984], ["C", 0.1693, 0.668, 0.0137], ["C", 0.3319, 0.9987, 0.0138], ["C", 0.1672, 0.1707, 0.0136], ["C", 0.3355, 0.5031, 0.0144], ["C", 0.5022, 0.8363, 0.0146], ["C", 0.5002, 0.3348, 0.0151], ["C", 0.6678, 0.6687, 0.0115], ["C", 0.8355, 0.0041, 0.0125], ["C", 0.6684, 0.1696, 0.0115], ["C", 0.8319, 0.4996, 0.0129], ["C", 0.001, 0.8367, 0.0136], ["C", 0.0024, 0.3353, 0.0145], ["Si", 0.1674, 0.6669, 0.0544], ["Si", 0.3328, 0.999, 0.0545], ["Si", 0.1663, 0.1675, 0.0544], ["Si", 0.3335, 0.5003, 0.0547], ["Si", 0.5005, 0.8338, 0.0546], ["Si", 0.5004, 0.3338, 0.0549], ["Si", 0.6669, 0.6671, 0.0536], ["Si", 0.8336, 0.0009, 0.0537], ["Si", 0.6674, 0.1675, 0.0534], ["Si", 0.8323, 0.4993, 0.054], ["Si", 0.0001, 0.8341, 0.0542], ["Si", 0.0003, 0.3332, 0.0546], ["C", 0.1667, 0.5, 0.0678], ["C", 0.3333, 0.8333, 0.0678], ["C", 0.1667, 1.0, 0.0678], ["C", 0.3333, 0.3333, 0.0678], ["C", 0.5, 0.6667, 0.0678], ["C", 0.5, 0.1667, 0.0678], ["C", 0.6667, 0.5, 0.0678], ["C", 0.8333, 0.8333, 0.0678], ["C", 0.6667, 1.0, 0.0678], ["C", 0.8333, 0.3333, 0.0678], ["C", 0.0, 0.6667, 0.0678], ["C", 0.0, 0.1667, 0.0678], ["Si", 0.1667, 0.5, 0.1087], ["Si", 0.3333, 0.8333, 0.1087], ["Si", 0.1667, 1.0, 0.1087], ["Si", 0.3333, 0.3333, 0.1087], ["Si", 0.5, 0.6667, 0.1087], ["Si", 0.5, 0.1667, 0.1087], ["Si", 0.6667, 0.5, 0.1087], ["Si", 0.8333, 0.8333, 0.1087], ["Si", 0.6667, 1.0, 0.1087], ["Si", 0.8333, 0.3333, 0.1087], ["Si", 0.0, 0.6667, 0.1087], ["Si", 0.0, 0.1667, 0.1087], ["C", 0.1667, 0.6667, 0.1223], ["C", 0.3333, 0.0, 0.1223], ["C", 0.1667, 0.1667, 0.1223], ["C", 0.3333, 0.5, 0.1223], ["C", 0.5, 0.8333, 0.1223], ["C", 0.5, 0.3333, 0.1223], ["C", 0.6667, 0.6667, 0.1223], ["C", 0.8333, 0.0, 0.1223], ["C", 0.6667, 0.1667, 0.1223], ["C", 0.8333, 0.5, 0.1223], ["C", 0.0, 0.8333, 0.1223], ["C", 0.0, 0.3333, 0.1223], ["Si", 0.1667, 0.6667, 0.163], ["Si", 0.3333, 0.0, 0.163], ["Si", 0.1667, 0.1667, 0.163], ["Si", 0.3333, 0.5, 0.163], ["Si", 0.5, 0.8333, 0.163], ["Si", 0.5, 0.3333, 0.163], ["Si", 0.6667, 0.6667, 0.163], ["Si", 0.8333, 0.0, 0.163], ["Si", 0.6667, 0.1667, 0.163], ["Si", 0.8333, 0.5, 0.163], ["Si", 0.0, 0.8333, 0.163], ["Si", 0.0, 0.3333, 0.163], ["C", 1.0, 0.5, 0.1765], ["C", 0.1667, 0.8333, 0.1765], ["C", 0.0, 0.0, 0.1765], ["C", 0.1667, 0.3333, 0.1765], ["C", 0.3333, 0.6667, 0.1765], ["C", 0.3333, 0.1667, 0.1765], ["C", 0.5, 0.5, 0.1765], ["C", 0.6667, 0.8333, 0.1765], ["C", 0.5, 1.0, 0.1765], ["C", 0.6667, 0.3333, 0.1765], ["C", 0.8333, 0.6667, 0.1765], ["C", 0.8333, 0.1667, 0.1765], ["Si", 1.0, 0.5, 0.2173], ["Si", 0.1667, 0.8333, 0.2173], ["Si", 0.0, 0.0, 0.2173], ["Si", 0.1667, 0.3333, 0.2173], ["Si", 0.3333, 0.6667, 0.2173], ["Si", 0.3333, 0.1667, 0.2173], ["Si", 0.5, 0.5, 0.2173], ["Si", 0.6667, 0.8333, 0.2173], ["Si", 0.5, 1.0, 0.2173], ["Si", 0.6667, 0.3333, 0.2173], ["Si", 0.8333, 0.6667, 0.2173], ["Si", 0.8333, 0.1667, 0.2173], ["C", 0.1667, 0.6667, 0.2309], ["C", 0.3333, 0.0, 0.2309], ["C", 0.1667, 0.1667, 0.2309], ["C", 0.3333, 0.5, 0.2309], ["C", 0.5, 0.8333, 0.2309], ["C", 0.5, 0.3333, 0.2309], ["C", 0.6667, 0.6667, 0.2309], ["C", 0.8333, 0.0, 0.2309], ["C", 0.6667, 0.1667, 0.2309], ["C", 0.8333, 0.5, 0.2309], ["C", 0.0, 0.8333, 0.2309], ["C", 0.0, 0.3333, 0.2309], ["H", 0.1667, 0.6667, 0.254], ["H", 0.3333, 0.0, 0.254], ["H", 0.1667, 0.1667, 0.254], ["H", 0.3333, 0.5, 0.254], ["H", 0.5, 0.8333, 0.254], ["H", 0.5, 0.3333, 0.254], ["H", 0.6667, 0.6667, 0.254], ["H", 0.8333, 0.0, 0.254], ["H", 0.6667, 0.1667, 0.254], ["H", 0.8333, 0.5, 0.254], ["H", 0.0, 0.8333, 0.254], ["H", 0.0, 0.3333, 0.254], ["Ta", 0.0067, 0.7093, 0.7213], ["O", 0.8104, 0.6337, 0.6271], ["O", 0.989, 0.6118, 0.9203], ["O", 0.1872, 0.8178, 0.6276], ["O", 0.0013, 0.0828, 0.8327], ["Ta", 0.4592, 0.1586, 0.6569], ["Ta", 0.6939, 0.1858, 0.8929], ["O", 0.1477, 0.8113, 0.9651], ["O", 0.8773, 0.4907, 0.8099], ["O", 0.4734, 0.7693, 0.6694], ["O", 0.7282, 0.9017, 0.8206], ["O", 0.8166, 0.1196, 0.8659], ["Ta", 0.0287, 0.1882, 0.8698], ["O", 0.9538, 0.0032, 0.8912], ["O", 0.9611, 0.3581, 0.6744], ["O", 0.8198, 0.3549, 0.7612], ["Ta", 0.1434, 0.4438, 0.7015], ["O", 0.1888, 0.5063, 0.9199], ["O", 0.2675, 0.1109, 0.6743], ["O", 0.728, 0.9584, 0.6778], ["O", 0.5077, 0.338, 0.673], ["O", 0.3141, 0.5808, 0.7198], ["O", 0.6317, 0.3229, 0.627], ["O", 0.86, 0.673, 0.9646], ["O", 0.7394, 0.6173, 0.8907], ["Ta", 0.1506, 0.1754, 0.6554], ["O", 0.2959, 0.966, 0.8569], ["O", 0.3876, 0.965, 0.6821], ["O", 0.9217, 0.5301, 0.8625], ["O", 0.657, 0.6736, 0.6725], ["O", 0.7089, 0.5375, 0.7718], ["Ta", 0.358, 0.5236, 0.9363], ["Ta", 0.9211, 0.6769, 0.8859], ["Ta", 0.3263, 0.793, 0.6522], ["O", 0.0494, 0.3372, 0.7348], ["Ta", 0.3773, 0.964, 0.7247], ["O", 0.4742, 0.473, 0.9654], ["Ta", 0.0699, 0.05, 0.9247], ["O", 0.5212, 0.881, 0.8566], ["O", 0.486, 0.9816, 0.9654], ["Si", 0.0043, 0.7256, 0.9449], ["O", 0.4753, 0.9925, 0.6283], ["Si", 0.7579, 0.4264, 0.7848], ["O", 0.3651, 0.8527, 0.9117], ["O", 0.0176, 0.8385, 0.8593], ["Si", 0.2206, 0.7324, 0.7785], ["O", 0.4724, 0.8545, 0.7304], ["O", 0.656, 0.02, 0.9143], ["Si", 0.6348, 0.8062, 0.6615], ["Si", 0.4279, 0.6916, 0.7428], ["Ta", 0.1514, 0.0094, 0.8395], ["O", 0.3349, 0.6747, 0.7718], ["Ta", 0.0081, 0.3657, 0.9379], ["O", 0.2636, 0.1235, 0.9188], ["Ta", 0.9704, 0.5552, 0.6644], ["O", 0.6011, 0.2929, 0.7951], ["O", 0.0322, 0.0216, 0.6273], ["O", 0.8738, 0.204, 0.9635], ["O", 0.5197, 0.0081, 0.8066], ["O", 0.0113, 0.0168, 0.9643], ["Ta", 0.4463, 0.108, 0.7875], ["O", 0.6261, 0.175, 0.8557], ["Ta", 0.6445, 0.5115, 0.6528], ["O", 0.5567, 0.2229, 0.9112], ["Ta", 0.0462, 0.5236, 0.834], ["O", 0.6477, 0.173, 0.6725], ["Ta", 0.8129, 0.156, 0.6659], ["O", 0.9905, 0.5075, 0.6257], ["O", 0.3386, 0.1692, 0.968], ["O", 0.9848, 0.1295, 0.6755], ["O", 0.3402, 0.1681, 0.6248], ["O", 0.7951, 0.8185, 0.771], ["O", 0.1881, 0.6242, 0.6729], ["O", 0.9996, 0.5379, 0.7095], ["O", 0.6286, 0.335, 0.9637], ["O", 0.0385, 0.9113, 0.804], ["O", 0.8212, 0.6885, 0.7268], ["O", 0.0805, 0.6728, 0.7572], ["O", 0.2027, 0.6496, 0.8623], ["O", 0.506, 0.4987, 0.625], ["O", 0.0054, 0.4944, 0.9664], ["O", 0.9787, 0.1226, 0.7708], ["O", 0.0087, 0.8421, 0.9209], ["O", 0.3629, 0.6755, 0.9655], ["O", 0.1739, 0.3171, 0.6261], ["Ta", 0.9539, 0.2924, 0.7728], ["O", 0.5571, 0.6538, 0.7458], ["O", 0.0584, 0.3672, 0.8532], ["Ta", 0.3438, 0.8343, 0.8717], ["O", 0.1768, 0.3639, 0.9647], ["O", 0.0168, 0.7401, 0.6797], ["O", 0.305, 0.1115, 0.8092], ["O", 0.8692, 0.3309, 0.9086], ["O", 0.0608, 0.2328, 0.9145], ["Si", 0.7138, 0.6693, 0.7538], ["Ta", 0.6794, 0.0418, 0.8325], ["O", 0.4714, 0.1394, 0.7437], ["O", 0.8234, 0.1592, 0.6264], ["O", 0.4942, 0.693, 0.9185], ["Ta", 0.5213, 0.8682, 0.938], ["O", 0.4058, 0.3995, 0.9154], ["O", 0.3137, 0.9055, 0.7688], ["O", 0.082, 0.4251, 0.7977], ["O", 0.8118, 0.1713, 0.8038], ["O", 0.1714, 0.7026, 0.8114], ["O", 0.1792, 0.8965, 0.7225], ["O", 0.7794, 0.4769, 0.6747], ["Ta", 0.4591, 0.2822, 0.9375], ["O", 0.6575, 0.8557, 0.9643], ["Ta", 0.9014, 0.9691, 0.7974], ["O", 0.3361, 0.6748, 0.6233], ["O", 0.2259, 0.3554, 0.6818], ["O", 0.6658, 0.8294, 0.627], ["O", 0.2032, 0.1779, 0.8635]]}, "definitions": "The barrier for holes is the channel's valence edge less the insulator's, and that for electrons is the insulator's conduction edge less the channel's. By our own rule, the glass's valence edge passes over one filled level for every 20 anions, which in oxides usually puts it 0.2 to 0.7 eV under the highest, and with nitrogen can put it further. Its conduction edge passes over up to as many empty levels that are spread over fewer than ten atoms.", "run_times": ["r²SCAN and HSE06 on the channel's crystal (8 atoms): 8 s on 16 vCPUs (Intel Xeon).", "melt, quench and vibrations of the glass with PET-MAD, 6 runs (102 atoms): 1,055 to 2,287 s each on 4 vCPUs (AMD EPYC, Intel Xeon).", "r²SCAN relaxation of the glass in the DFT code, 6 runs (102 atoms): 179 to 364 s each on 16 vCPUs (AMD EPYC, Intel Xeon).", "levels of the glass in the DFT code, once with HSE06 and twice with dielectric-dependent PBE0, 6 runs (102 atoms): 189 to 661 s each on 16 vCPUs (AMD EPYC, Intel Xeon).", "melt and quench of the insulator on the channel with PET-MAD, 10 runs (282 atoms): 726 to 1,433 s each on 16 vCPUs (AMD EPYC, Intel Xeon).", "r²SCAN relaxation of the stack in the DFT code, 10 runs (378 atoms): 248 to 568 s each on 16 vCPUs (AMD EPYC, Intel Xeon)."]}